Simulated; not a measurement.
{"formula": "SrTb2S4", "space_group": "Pnma", "property": "effective masses", "method": {"name": "r²SCAN without spin–orbit coupling or phonons, as the bare bands' conductivity masses, averaged over each edge's carriers at 300 K", "program": "Our DFT code and BoltzTraP2 26.3.1", "known_error": "We have no test with 4f electrons in the core, and in our tests against HSE06 with spin–orbit coupling, r²SCAN's mean masses were 8% off for the electrons of 12 semiconductors and 13% off for the holes of nine, which were mostly too light."}, "notes": ["A carrier's mass is the harmonic mean over directions.", "The distance to the next band is the least at one k-point, among the states within 0.1 eV of the edge.", "Real 4f levels, which are left out, can lie within the gap, and then take the place of a band edge.", "The remaining notes are on the crystal's structure and ground state.", "Tb is calculated as trivalent, with its 4f electrons held in the core, so their moment and levels are left out. Its PAW file is pslibrary's, regenerated with an added f projector that was set by agreement with VASP.", "The gap in r²SCAN is usually too narrow, but the 4f levels that are left out, above all Pr's and Tb's, can really lie inside a wide gap, and make the real one narrower still."], "values": {"electron_mass_mₑ": 0.55, "electron_masses_by_direction_mₑ": {"along b": 0.33, "along c": 0.68, "along a": 1.1}, "electron_density_of_states_mass_mₑ": 0.61, "effective_density_of_conduction_states_at_300_K_per_cm3": 1.2e+19, "conduction_bottom_at": "Γ", "distance_to_the_next_conduction_band_eV": 0.26, "hole_mass_mₑ": 0.99, "hole_masses_by_direction_mₑ": {"along a": 0.52, "along c": 1.4, "along b": 2.5}, "hole_density_of_states_mass_mₑ": 1.4, "effective_density_of_valence_states_at_300_K_per_cm3": 4.2e+19, "valence_top_at": "Γ", "distance_to_the_next_valence_band_eV": 0.03}, "structure": {"cell": {"a": 12.038, "b": 4.007, "c": 14.391}, "sites": [["Sr", "4c", 0.2428, 0.25, 0.1614], ["Tb", "4c", 0.0691, 0.25, 0.39], ["Tb", "4c", 0.0807, 0.25, 0.8988], ["S", "4c", 0.0852, 0.25, 0.579], ["S", "4c", 0.2922, 0.25, 0.8242], ["S", "4c", 0.3692, 0.25, 0.5268], ["S", "4c", 0.478, 0.25, 0.284]], "relaxed_in": "r²SCAN", "starting_structure": "a calculated one from the Materials Project"}, "ground_state": {"method": "r²SCAN", "program": "our DFT code", "energy_above_hull_meV_per_atom": 0, "magnetic_order_without_4f_moments": "none"}, "run_times": {"this_property": ["Our DFT code, r²SCAN single point with band energies, 6 runs (28 atoms, 12 k-points): from 21 s (bands at 24 k-points) to 1.8 min (bands at 320 k-points) on 16 vCPUs (AMD EPYC), summing to 7.0 min.", "Our DFT code, r²SCAN single point with band energies (28 atoms, 12 k-points, bands at 1 k-point): 17 s on 4 vCPUs (AMD EPYC).", "BoltzTraP2, band interpolation and Boltzmann transport (28 atoms, 11 bands, 474 irreducible k-points): 10 s on 4 vCPUs (AMD EPYC).", "Together these used 1.9 vCPU-hours."]}}